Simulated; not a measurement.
{"title": "Cl* → Cl(g), at a surface As atom on AlAs(001)-c(4×4)β", "sort": "desorption of a radical", "process": "epitaxy on AlAs from the vapour, or its doping, pretreatment or contamination", "equation": "Cl* → Cl(g)", "surface": "AlAs(001)-c(4×4)β: blocks of three As dimers on a whole layer of As. It is clean but for the reacting site. The site is the two atoms of one dimer (As and As), of which the first bears Cl and the second nothing. The step takes place at the first of those two atoms. That dimer is the middle one of its block. In the equation, * marks a group on the surface.", "series": [{"series": "desorption of a radical, as the crystal changes (reaction: Cl* → Cl(g); face: (001)-c(4×4)β; cover of the other sites: none; other atom's group: nothing; at a surface As atom)", "what_changes": "the crystal", "here": "AlAs"}, {"series": "desorption of a radical, as the reaction changes (crystal: AlAs; face: (001)-c(4×4)β; cover of the other sites: none; other atom's group: nothing; at a surface As atom)", "what_changes": "the reaction", "here": "Cl* → Cl(g)"}, {"series": "desorption of a radical, as the face changes (reaction: Cl* → Cl(g); crystal: AlAs; cover of the other sites: none; other atom's group: nothing)", "what_changes": "the face", "here": "(001)-c(4×4)β, at a surface As atom"}], "method": {"slab": "The slab has 8 atomic layers, and was built at the bulk's r²SCAN+rVV10 lattice constants. Its lowest two layers are held, as is the underside's ending of H on three dangling bonds in four. The top's reconstruction and cover were chosen, and weren't tested against others. For this record DFT relaxed all but the 28 held atoms of the slab's 75 (Al₂₄As₃₈H₁₂Cl), in a periodic cell of 11.33 by 11.33 Å at 90° (1.28 nm²) that is 25 Å high.", "dft": "Plane-wave PAW DFT in our DFT code, with a cutoff of 510 eV (around which the plane waves fade out), a 2×2 mesh of k-points shifted from Γ by 0.5 and 0.5 of a step, Gaussian smearing of 0.02 eV and a dipole correction. Each gas is one molecule in a box, at the same cutoff. Structures were converged on r²SCAN+rVV10's own forces, to 0.03 eV/Å unless a doubt says otherwise, by our optimiser, in which a learned potential only chooses the next point. Each energy is then a single point with a search for lower electronic states, magnetic ones included. The values in HSE06-D3(BJ), rev-vdW-DF2, RPBE and ωB97M-V are such single points on r²SCAN+rVV10's structures, and not those methods' own minima or saddles. RPBE has no dispersion term, so can put a state that dispersion binds, as it does a large adsorbed molecule, far too high.", "search": "Where a state's sites or forms were searched, that was done with the potential PET-MAD (PET-MAD-S 1.6, learned from r²SCAN without spin), with D3(BJ) added. DFT relaxed the lowest few, and its lowest is given, passing over any that were seen to have split or swapped atoms. A lower form may exist.", "warnings": "The optimiser's points go through the program's interface for dynamics, which can warn of a trajectory's energy whenever the search jumps to an unrelated structure. A real change of electronic state at a given structure shows against its single point, and is then listed as a doubt."}, "known_errors": ["Too few measurements were found to check this sort of step. Against the measured barrier to methyl's desorption from GaAs(001), whose face and coverage needn't be ours, r²SCAN+rVV10 was 0.37 eV too low (19% of its size). On the same structures the error was 0.26 eV (13%) in HSE06-D3(BJ), 0.36 eV (18%) in rev-vdW-DF2, 0.74 eV (38%) in RPBE.", "On our structures, mostly of non-metals, VASP's single points repeated 133 of r²SCAN+rVV10's barriers to 0.008 eV on average (1% of their mean size), and 159 reaction energies to 0.012 eV (1%). A finer k-mesh moved such values by under 0.01 eV on average (under 1%), and by 0.17 eV at most.", "Energies are electronic ones, extrapolated to no smearing, with no zero-point, thermal or entropy terms and no spin–orbit coupling. They hold for this slab and coverage, and the slab's size wasn't varied for this case."], "doubts": ["Some of these results are doubtful; see the notes after them."], "values": [{"quantity": "desorption energy", "definition": "The energy that it takes to break the As–Cl bond and carry the radical to the gas, with the surface relaxed before and after. No path between the two was calculated.", "eV": {"r²SCAN+rVV10": 1.93, "HSE06-D3(BJ)": 1.92, "rev-vdW-DF2": 1.96, "RPBE": 1.57}, "agreement": "The slab's 3 methods with dispersion agree on the sign, and span 0.04 eV, or 2% of r²SCAN+rVV10's value. RPBE, without dispersion, has the same sign as r²SCAN+rVV10."}], "states": {"about": "All of these are r²SCAN+rVV10's, unless a key names another method. An atom's number is its place in the cell, and a bonded neighbour is any atom within about 1.3 times the sum of the covalent radii, which at a saddle can be a mere contact. Bader's charges are left out where their basins were doubtful, and on a slab with covalent bonds between like atoms, where their signs can mislead. Löwdin's are on another scale, and are too positive by the electrons that their orbitals miss, as their mean shows. Atoms' moments are Hirshfeld's. A slab's gap and edges are those of the whole thin slab at its k-points, surface states and underside included, so they aren't the material's own. Those points omit Γ, so they can overstate even the slab's gap, and serve only to compare states. The dipole is the whole cell's, and is positive where its positive end is on top.", "each": [{"state": "the surface before", "formula": "Al₂₄As₃₈H₁₂Cl", "forms_relaxed_by_dft": 2, "bonded_neighbours_Å": {"As4": "Cl75 2.22, As11 2.50, As10 2.50", "Cl75": "As4 2.22"}, "loewdin_charges_e": {"As4": 0.36, "Cl75": -0.22, "mean of all atoms": 0.03}, "moments_muB": {"cell": 1.0, "As6": 0.58}, "gap_eV": {"r²SCAN+rVV10": 0.53, "HSE06-D3(BJ)": 0.94}, "band_edges_from_the_vacuum_eV": {"r²SCAN+rVV10": {"highest_filled": -5.43, "lowest_empty": -4.91}, "HSE06-D3(BJ)": {"highest_filled": -5.65, "lowest_empty": -4.71}}, "dipole_e_Å": -0.45, "positions_Å": "As4 5.99 5.99 16.78; As10 7.14 4.36 15.28; As11 4.36 7.14 15.28; Cl75 4.60 4.60 17.79"}, {"state": "the surface after", "formula": "Al₂₄As₃₈H₁₂", "forms_relaxed_by_dft": 2, "bonded_neighbours_Å": {"As4": "As10 2.50, As11 2.50, As6 2.57"}, "loewdin_charges_e": {"As4": 0.09, "mean of all atoms": 0.03}, "gap_eV": {"r²SCAN+rVV10": 1.21, "HSE06-D3(BJ)": 1.67}, "band_edges_from_the_vacuum_eV": {"r²SCAN+rVV10": {"highest_filled": -5.33, "lowest_empty": -4.12}, "HSE06-D3(BJ)": {"highest_filled": -5.56, "lowest_empty": -3.9}}, "dipole_e_Å": -0.38, "positions_Å": "As4 6.21 6.21 16.71; As6 8.03 8.03 16.72; As10 7.19 4.41 15.28; As11 4.41 7.19 15.28"}, {"state": "Cl in the gas", "formula": "Cl", "bonded_neighbours_Å": {"Cl1": "none"}, "loewdin_charges_e": {"Cl1": 0.01, "mean of all atoms": 0.01}, "moments_muB": {"molecule": 1.0, "Cl1": 1.0}}]}, "notes_on_the_results": {"doubts": ["As relaxed, the surface differs from the surface as it was built and described: it has lost 1 As–As bond.", "As DFT relaxed the state “the surface before”, As4–As6 parted."]}, "run_times": ["relaxations with the learned potential PET-MAD and D3(BJ), 2 runs (74 to 75 atoms): 19 to 56 s each on 8 vCPUs (AMD EPYC).", "r²SCAN+rVV10 relaxation in our DFT code, with the learned potential PET-MAD choosing the steps, 4 runs (74 to 75 atoms): 44 to 853 s each on 16 vCPUs (AMD EPYC, Intel Xeon).", "r²SCAN+rVV10 single point in our DFT code, with a search for lower electronic states, 4 runs (74 to 75 atoms): 86 to 167 s each on 16 vCPUs (AMD EPYC).", "rev-vdW-DF2 single point in our DFT code, with a search for lower electronic states, 2 runs (74 to 75 atoms): 75 to 292 s each on 16 vCPUs (AMD EPYC, Intel Xeon).", "RPBE single point in our DFT code, with a search for lower electronic states, 2 runs (74 to 75 atoms): 42 to 146 s each on 16 vCPUs (AMD EPYC, Intel Xeon).", "HSE06-D3(BJ) single point in our DFT code, with a search for lower electronic states, 2 runs (74 to 75 atoms): 18 to 24 s each on one H100.", "ωB97M-V single point in our DFT code, with a search for lower electronic states (74 atoms): 43 s on one H200.", "r²SCAN+rVV10 relaxation of a molecule in our DFT code, with the learned potential PET-MAD choosing the steps (1 atoms): 79 s on 8 vCPUs (AMD EPYC).", "r²SCAN+rVV10 single point of a molecule in our DFT code, with a search for lower electronic states (1 atoms): 112 s on 8 vCPUs (AMD EPYC).", "rev-vdW-DF2 single point of a molecule in our DFT code, with a search for lower electronic states (1 atoms): 89 s on 8 vCPUs (AMD EPYC).", "RPBE single point of a molecule in our DFT code, with a search for lower electronic states (1 atoms): 29 s on 8 vCPUs (AMD EPYC).", "HSE06-D3(BJ) single point of a molecule in our DFT code, with a search for lower electronic states (1 atoms): 28 s on 8 vCPUs (AMD EPYC).", "ωB97M-V single point of a molecule in our DFT code, with a search for lower electronic states (1 atoms): 81 s on 8 vCPUs (AMD EPYC)."]}